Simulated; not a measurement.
{"formula": "NbVCo", "space_group": "Amm2", "property": "plasma frequency and Fermi velocity", "method": {"name": "r²SCAN", "program": "The DFT code and BoltzTraP2 26.3.1", "known_error": "In our tests on 28 metals, its plasma frequencies missed the measured ones by 13% in the median and were mostly too high, most of all in the magnets Fe and FeSn, at 1.7 and 2.6 times the measured."}, "notes": ["BoltzTraP2 interpolated the bands from 815 irreducible k-points. The sums over the Fermi surface are at 300 K, without spin–orbit coupling. The plasma frequency is Drude's, unscreened. All electrons are taken to have one mean free path λ, which isn't calculated. Correlations that make electrons heavier are left out.", "These are the figures of the magnetic order that is given, and can change much with that order.", "The remaining notes are on the crystal's structure and ground state.", "r²SCAN puts the magnetic metals Cr, Fe and Co too low in energy beside many of their compounds, so one that has been made can seem unstable, most of all where that element is among its competing phases.", "r²SCAN can give a metal moments that are too large, or that the real one lacks, and can choose the wrong order."], "values": {"plasma_frequency_eV": 1.63, "rms_fermi_velocity_1e5_m_per_s": 1.27, "resistivity_times_mean_free_path_1e-16_ohm_m2": 25.3, "lowest_plasma_frequency_eV": 1.59, "highest_plasma_frequency_eV": 1.66, "resistivity_times_mean_free_path_along_best_axis_1e-16_ohm_m2": 24.8, "resistivity_times_mean_free_path_along_worst_axis_1e-16_ohm_m2": 25.8}, "structure": {"cell": {"a": 8.03, "b": 4.95, "c": 8.408}, "sites": [["Nb", "4c", 0.1951, 0, 0], ["Nb", "4c", 0.315, 0, 0.3351], ["V", "2a", 0, 0, 0.494], ["V", "2b", 0.5, 0, 0.8261], ["V", "4d", 0, 0.246, 0.2484], ["Co", "4c", 0.2543, 0, 0.6636], ["Co", "4e", 0.5, 0.2442, 0.0763]], "relaxed_in": "r²SCAN", "starting_structure": "a calculated one from the Materials Project"}, "ground_state": {"method": "r²SCAN", "program": "dft", "energy_above_hull_meV_per_atom": 21, "magnetic_order": "antiferromagnetic"}, "notes_on_the_results": {"notes": ["The plasma frequency is 1.66 eV along a, 1.66 along b and 1.59 along c, with a root mean square of 1.63. On their own k-mesh, these sums have 0.88 states per eV and atom at the Fermi level.", "The resistivity times λ is 24.8 × 10⁻¹⁶ Ω m² along b, 25.4 along c and 25.8 along a, with a harmonic mean of 25.3."]}, "run_times": {"this_property": ["r²SCAN single point with band energies, 14 runs (24 atoms, 300 k-points, spin-polarised): from 97 s (bands at 62 k-points) to 4.0 min (bands at 160 k-points) on 16 vCPUs (AMD EPYC), summing to 40 min.", "BoltzTraP2, band interpolation and Boltzmann transport, 4 runs (24 atoms, 36 bands): from 6 s (62 irreducible k-points) to 11 s (815 irreducible k-points) on 4 vCPUs (AMD EPYC), summing to 33 s.", "Together these used 11 vCPU-hours."]}}